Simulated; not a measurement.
{"formula": "Mg2(BO3)F", "space_group": "Pnma", "property": "point defect", "of": {"defect": "Mg vacancy", "site": ["Mg", "4c", 0.1345, 0.25, 0.57]}, "method": {"name": "r²SCAN supercell at one k-point, searched from several starting structures in PBEsol, corrected for its size, and set against HSE06's band edges", "program": "VASP 6.6.1, with our DFT code for the band edges and the permittivity, and pydefect 0.10.1 for the correction", "known_error": "This sort of defect wasn't checked systematically, but donors' levels deeper than 0.1 eV were 0.4 eV from measured ones on average, and anion vacancies' 0.6 eV, and localised holes were up to 0.8 eV too deep; formation energies were 0.5 eV off for Schottky and Frenkel pairs, nearly all in halides, and a like calculation of neutral oxygen vacancies was 0.8 eV off."}, "notes": ["The remaining notes are on the crystal's structure and ground state.", "The gap in r²SCAN is typically 20 to 30% too narrow, by our tests."], "caution": "Some of these results are doubtful; see the notes after them.", "structure": {"cell": {"a": 9.328, "b": 3.091, "c": 9.41}, "sites": [["Mg", "4c", 0.1017, 0.25, 0.1813], ["Mg", "4c", 0.1345, 0.25, 0.57], ["B", "4c", 0.173, 0.25, 0.87], ["O", "4c", 0.0285, 0.25, 0.8571], ["O", "4c", 0.2387, 0.25, 0.0025], ["O", "4c", 0.2569, 0.25, 0.7483], ["F", "4c", 0.0081, 0.25, 0.39]], "relaxed_in": "r²SCAN", "starting_structure": "a measured one from the Crystallography Open Database"}, "values": {"host_band_gap_eV": 6.54, "stable_charges": [0, -1, -2], "further_charges_may_be_stable": true, "transition_levels": [{"charges": "0/-1", "above_valence_band_eV": null, "below_conduction_band_eV": null}, {"charges": "-1/-2", "above_valence_band_eV": 2.82, "below_conduction_band_eV": 3.72, "kind": "hole localised at the defect"}], "formation_energy_with_fermi_level_at_valence_band_top_eV": {"+2": 4.34, "0": null, "-1": 3.98, "-2": 6.8}, "formation_energy_with_fermi_level_in_mid_gap_eV": 0.26, "growth_for_these_energies": {"favours_the_defect": "most", "chemical_potentials_from_elements_at_0_K_eV": {"Mg": -5.05}, "in_equilibrium_with": ["O₂ gas at 1000 K and 1 bar", "solid Mg₃(BO₃)F₃ from the Materials Project", "solid Mg₅(BO₃)₃F from the Materials Project", "solid Mg₂B₂O₅ from the Materials Project"]}, "opposite_growth": {"chemical_potentials_from_elements_at_0_K_eV": {"Mg": -1.37}, "in_equilibrium_with": ["solid Mg₃(BO₃)F₃ from the Materials Project", "solid Mg₅(BO₃)₃F from the Materials Project", "solid B₆O from the Materials Project", "solid MgO from the Materials Project"], "adds_to_formation_energy_eV": 3.68}, "unpaired_electrons": {"-1": 1, "-2": 0}, "capture_of_a_carrier": {"charge_before": -1, "captures": "electron", "zero_phonon_line_eV": 3.72, "relaxation_energy_eV": 1.34, "mean_phonon_energy_meV": 94, "huang_rhys_factor": 14.3, "classical_barrier_to_nonradiative_capture_eV": 1.06, "emission_peak_if_radiative_eV": 2.38, "emission_width_at_300_K_eV": 0.86}}, "ground_state": {"method": "r²SCAN", "program": "our DFT code", "energy_above_hull_meV_per_atom": 4, "magnetic_order": "none"}, "notes_on_the_results": {"notes": ["Charges from +2 to −2 were calculated, in a supercell of 112 atoms whose images lie 11.2 Å apart. There, at one mean-value k-point, away from Γ, VASP relaxed 35 defect structures with PBEsol, and then, with r²SCAN, the best at each charge that the defect held. A relaxation stops, often at its first step in the second functional, once it is predicted to gain under 4 meV more in the first or 8 meV in the second, and that gain is counted. One that runs out of steps may have up to 50 meV left. The size correction (after Kumagai and Oba) uses a static permittivity of 5.9 to 9.1 by axis. Of two sites it is on the one that is lowest at a charge of −2, by 1.19 eV in PBEsol. Its other charges were started only there, and on another site its levels may differ.", "Aligned by the mean electrostatic potential, HSE06's valence-band top lies 0.91 eV below r²SCAN's, and its conduction-band bottom 0.25 eV above r²SCAN's, whose gap is 5.38 eV with the supercell's settings. Unless it is said below, a deep level stays put while those edges move, so its depth changes by that edge's shift.", "The level (0/−1) isn't given: a further hole may well be held like the one before it, but this method can't show how deeply. At the level (−1/−2) the hole is localised on a single O (one with 1 B and 2 Mg neighbours). Its energy is taken from the orbital that it empties, in the distorted cell with that orbital filled, since r²SCAN would spread it out, and moves with the valence-band top from r²SCAN to HSE06. It isn't known whether the defect can turn positive.", "At a charge of −2, its 3 nearest O (at first 2.04 Å away) move about 0.2 Å outwards, and its 3 nearest F (at first 2.07 Å away) move about 0.25 Å outwards. At a charge of −1 the defect has the localised hole. 70% of its orbital is on one O, with 20% on another O nearby. The first O's bond to B, of 1.35 Å, lengthens by 0.03 Å, and its 2 bonds to Mg, of 2.03 Å, lengthen by 0.16 Å.", "At a charge of +2 it or the atoms near it can rearrange, but the best such structure that was found misses being stable by 0.61 eV where it comes nearest: one O atom nearby moves 2.2 Å, into the empty site, and then has 2 O at 1.47 Å.", "These energies put the crystal 4 meV per atom above its competing phases of other formulas, which is within the functional's error, so it is taken as level with them, which narrows the chemical potentials' range or fixes them.", "At a charge of −1 the defect can capture an electron from the conduction-band bottom, which frees 3.72 eV. The atoms then move, by 1.5 amu^½ Å in mass-weighted distance, and give 1.34 eV to phonons, so the emission peaks at 2.38 eV. Of that relaxation, 0.45 eV is the correction for the cell's size, mostly for the ions' polarisation beyond it. The motion and its forces are only those within the cell. By the forces that set off that motion, the phonons' mean energy is 94 meV, and so the Huang–Rhys factor is 14. That makes the band 0.83 eV wide at half its height in the cold, and 0.86 eV at 300 K. The two states' parabolas cross 1.1 eV up, which is the classical barrier to capture without light. Any error in HSE06's gap passes into these energies. Stiff modes rule the phonons' mean energy, so the Huang–Rhys factor is a lower bound. The electron is taken from its band's edge, though by this method it first traps itself in this crystal, by perhaps 0.83 eV, which would lower the zero-phonon line by as much. In our tests in GaN, this method's emission peaks were 0.15 to 0.9 eV too low.", "At a charge of 0 at least one starting structure didn't settle, or rearranged the whole cell, and is left out. At a charge of 0 or above, the vacancy's holes can bond the anions around it in many ways. So further starting structures brought those anions together, or moved one towards the empty site. The most promising new structures, if any, were also relaxed in r²SCAN, and count where it finds them clearly lower. A still lower one isn't ruled out.", "These further numbers aren't settled. A state at a charge of 0 isn't counted, since this method can't put a further, loosely held hole on the same footing as the trapped first one. If it is counted, then by r²SCAN's own states, at +2, +1, 0, −1 and −2, without the trapped one, (+2/0) lies 0.10 eV above the valence-band top, and (0/−1) lies 0.34 eV above the valence-band top. A carrier in a wide orbital is counted from its band edge there, and moves with it from r²SCAN to HSE06. The energy of so spread a hole depends on the cell. At its one k-point, the perfect crystal's highest filled level lies 0.01 eV below the valence-band top.", "By this method a hole also traps itself in the perfect crystal, by 1.24 eV, so no more than the rest of its depth binds it to the defect.", "These numbers aren't settled, and are only for information. With the Fermi level at the valence-band top, the formation energy came out at 3.73 eV or less at a charge of 0. A bound isn't a run's energy, but that of the next charge with a weakly bound carrier added.", "With the Fermi level at the valence-band top, the formation energy is 4.67 eV at a charge of +1. By these runs that charge is never stable, and in a larger cell the defect may not keep it.", "F₂ and O₂ are taken as no richer than at 1000 K and 1 bar, and all else is at 0 K. With the Fermi level less than 3.14 eV below the conduction-band bottom its energy is below zero, so it would form until it had pushed the Fermi level back.", "Only the nearest neighbours are listed, so longer bonds may be left out. HSE06 often makes so wide a gap too narrow, by a few tenths of an eV or, in the widest, by over 2 eV, so levels may lie further from one edge or both than is given, and one just inside the true gap may be missed. The edges' error also passes into the formation energies of charged states, and of those with a shallow or localised carrier."]}, "run_times": {"this_property": ["Our DFT code, r²SCAN single point (28 atoms, 32 k-points): 9 s on 4 vCPUs (AMD EPYC).", "Our DFT code, HSE06 single point with band energies (28 atoms, 24 k-points, bands at 2 k-points): 66 s on 16 vCPUs (AMD EPYC).", "Our DFT code, r²SCAN single point with band energies (28 atoms, 108 k-points, bands at 4 k-points): 21 s on 4 vCPUs (AMD EPYC).", "Our DFT code, r²SCAN DFPT Γ-point phonons, permittivity and Born charges with their ground state (28 atoms, 32 k-points, further k-points of its own for the field's response): 67 s on 16 vCPUs (AMD EPYC).", "pydefect, finite-size charge corrections, 33 runs: 2 to 3 s each on 4 vCPUs (AMD EPYC), summing to 84 s.", "Its runs, timed or not, include those on the perfect crystal, and any on an element, but not those behind its hull of competing phases."]}}